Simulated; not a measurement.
{"formula": "BaAg2GeS4", "space_group": "I-42m", "property": "quasiparticle band gap", "method": {"name": "G₀W₀ from r²SCAN with the DFT code's correction for the incomplete basis, without phonons or spin–orbit coupling, but for the values that name the coupling", "program": "The DFT code, with the basis correction from", "known_error": "In our tests on 29 compounds of Ag, G₀W₀ from r²SCAN with the basis correction and the self-energy's diagonal alone missed 16 measured band gaps by 0.2 eV on average (by 7% in the median) and by 0.4 at worst, and was too wide in 4 and too narrow in 12. It lay from 0.27 eV below to 0.70 eV above the 13 measured optical gaps, which excitons can lower, and differed from them by 9% in the median. Spin–orbit coupling was included in those tests."}, "notes": ["For the gap with spin–orbit coupling, each band edge is moved as the coupling moves it in r²SCAN.", "Excitons absorb light below this gap: by some tens of meV in a covalent semiconductor, by up to several tenths of an eV in an oxide, and by 1 to 4 eV where molecular ions or separate groups, such as NO₂⁻ or VO₄³⁻, hold them.", "Coordinates of k are in the reciprocal axes of the conventional cell."], "structure": {"cell": {"a": 6.827, "c": 8.137}, "sites": [["Ag", "4d", 0, 0.5, 0.25], ["Ba", "2a", 0, 0, 0], ["Ge", "2b", 0, 0, 0.5], ["S", "8i", 0.189, 0.189, 0.3447]], "relaxed_in": "r²SCAN", "starting_structure": "a measured one from the Crystallography Open Database"}, "values": {"band_gap_eV": 1.98, "gap_type": "indirect", "valence_top_at": "zone-boundary point k = (0, 0, 1)", "conduction_bottom_at": "Γ", "least_direct_gap_eV": 2.65, "least_direct_gap_at": "zone-boundary point k = (0, 0, 1)", "numerical_error_eV": 0.25, "quasiparticle_weight_at_valence_top": 0.77, "quasiparticle_weight_at_conduction_bottom": 0.8, "gap_between_the_same_states_in_r²SCAN_eV": 1.05, "gap_between_the_same_states_with_bare_exchange_eV": 7.8, "band_gap_with_spin_orbit_eV": 1.98, "least_direct_gap_with_spin_orbit_eV": 2.65}, "measured": ["Measured: band gap 2.12 eV (tetragonal).", "Measured: band gap 2.02 eV (powder, UV-Vis-NIR diffuse reflectance)."], "ground_state": {"method": "r²SCAN", "program": "dft", "energy_above_hull_meV_per_atom": 0, "band_gap_eV": 1.05, "magnetic_order": "none"}, "notes_on_the_results": {"notes": ["On 64 k-points, with the screening and the empty bands cut off at 100 eV, G₀W₀'s gap is an unconverged 1.62 eV between the final edge states. Extrapolating the mesh, from 32 and 64 points, changes that by 0.00 eV. The DFT code's own correction for the incomplete basis, taken from two further runs on that finer mesh, one without it and one with it and with the program's own choice of bands and screening cutoff, changes it by +0.36 eV. The numerical error is about ±0.25 eV, mostly from the basis. The basis's share of that error isn't measured for this crystal, but is taken as 40% of the correction, and at least 0.25 eV.", "The compact d levels of Ag converge very slowly with the basis in GW, so where they form a band edge, the gap rests on the DFT code's correction for that basis, and may be off by a few tenths of an eV.", "Spin–orbit coupling changes r²SCAN's gap by under 0.02 eV.", "As is usual, this G₀W₀ takes only the self-energy's diagonal, and linearises the quasiparticle equation. The weights Z are from the runs without the basis correction.", "The DFT code gives the quasiparticle levels and their correction for the basis, and our own scripts extrapolate them in k-points and interpolate them onto a denser mesh of k-points."]}, "run_times": {"this_property": ["G₀W₀@r²SCAN quasiparticle energies with their ground state (8 atoms, 32 k-points, 474 bands, 100 eV screening cutoff): 27 s on 4 vCPUs (AMD EPYC).", "G₀W₀@r²SCAN quasiparticle energies with their ground state (8 atoms, 4×4×4 k-mesh, 474 bands, 100 eV screening cutoff): 17 s on 16 vCPUs (AMD EPYC).", "r²SCAN single point with band energies (8 atoms, 75 k-points, bands at 10 k-points): 6 s on 4 vCPUs (AMD EPYC).", "G₀W₀@r²SCAN quasiparticle energies without the basis correction, with their ground state (8 atoms, 4×4×4 k-mesh, 474 bands, 100 eV screening cutoff): 1.9 min on 4 vCPUs (Intel Xeon).", "G₀W₀@r²SCAN quasiparticle energies with the basis correction, with their ground state (8 atoms, 4×4×4 k-mesh, 285 bands, 100 eV screening cutoff): 2.0 min on 4 vCPUs (Intel Xeon).", "r²SCAN+SOC single point with band energies (8 atoms, 75 k-points, with a search for the band edges over many further k-points): 14 s on 16 vCPUs (AMD EPYC).", "Together these used 26 vCPU-minutes."]}}